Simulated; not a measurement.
{"material": "amorphous Ge₄₆Si₁₇Se₃₇", "nominal_atomic_percent": {"Ge": 46.0, "Se": 37.0, "Si": 17.0}, "how_its_cells_were_made": "A learned potential (a NEP) cooled 6 melts of about 100 atoms (starting temperature 1200 K) at 0.7 K/ps, under 0.3 GPa, and another, PET-MAD, annealed them. VASP, in r²SCAN+rVV10 without spin, then relaxed each glass's atoms and volume at 0 K. The melts were cooled under a load, which was chosen to bring six trial glasses near their measured densities. So fast a quench leaves more disorder than a real glass has, and the composition may really crystallise or unmix.", "cell": "Number 5 of 6. One cell's values scatter about the glass's.", "atoms_in_the_cell": {"Ge": 46, "Se": 37, "Si": 17}, "structure": {"method": "A learned potential's quench, last relaxed in r²SCAN+rVV10 by our DFT code.", "cubic_cell_side_angstrom": 13.748, "positions_angstrom": {"Ge": [[7.64, 1.68, 6.93], [11.99, 10.2, 10.46], [9.05, 4.62, 13.55], [12.68, 12.78, 12.48], [0.19, 5.03, 10.7], [2.75, 7.68, 12.3], [2.6, 8.91, 1.88], [1.21, 3.05, 11.77], [7.08, 8.26, 11.05], [12.6, 13.26, 2.56], [4.53, 10.4, 2.27], [12.71, 6.16, 0.72], [7.24, 0.89, 2.34], [13.31, 1.89, 2.29], [1.3, 5.54, 1.32], [4.45, 3.45, 13.42], [0.37, 12.36, 0.8], [6.5, 3.85, 6.85], [8.47, 7.04, 0.64], [12.13, 2.41, 0.05], [12.77, 8.6, 0.59], [5.69, 5.03, 12.04], [3.28, 4.21, 8.94], [3.71, 4.65, 4.83], [7.77, 0.4, 8.98], [8.67, 11.9, 11.91], [1.58, 5.37, 3.77], [5.21, 0.64, 3.71], [5.84, 0.28, 6.01], [6.62, 13.58, 0.29], [7.76, 3.89, 11.52], [7.04, 1.56, 11.05], [5.09, 1.16, 12.66], [4.69, 6.78, 3.32], [12.76, 12.31, 4.86], [1.1, 5.12, 8.45], [6.1, 11.12, 0.4], [11.16, 9.46, 12.75], [4.08, 3.25, 6.84], [9.99, 11.51, 9.95], [2.02, 1.85, 1.95], [3.36, 6.83, 0.84], [0.87, 10.65, 4.58], [2.09, 3.51, 0.21], [9.8, 11.15, 0.17], [3.94, 2.71, 3.31]], "Se": [[8.92, 13.29, 3.33], [10.93, 5.92, 2.38], [7.49, 4.77, 4.82], [10.26, 0.06, 9.1], [6.08, 11.7, 6.46], [9.82, 1.85, 6.01], [0.47, 7.2, 11.63], [6.18, 7.11, 13.18], [2.33, 12.74, 4.7], [11.94, 9.5, 2.72], [10.44, 5.79, 6.86], [2.35, 10.05, 12.52], [13.07, 1.45, 11.78], [6.98, 7.48, 7.25], [0.0, 11.77, 10.51], [8.54, 10.3, 8.54], [5.54, 3.7, 1.76], [12.2, 3.14, 4.03], [9.59, 7.73, 12.17], [2.35, 7.74, 4.08], [3.12, 13.51, 12.58], [1.62, 7.27, 7.7], [5.74, 9.03, 3.77], [8.04, 10.06, 1.4], [0.53, 10.34, 7.05], [0.04, 3.62, 6.97], [11.6, 4.77, 10.79], [10.57, 11.69, 5.81], [8.65, 5.13, 9.68], [8.97, 8.27, 4.39], [5.26, 11.55, 10.19], [13.09, 0.29, 6.54], [11.79, 8.31, 8.98], [2.86, 2.25, 10.27], [9.02, 2.75, 1.61], [4.13, 0.91, 7.51], [4.16, 7.92, 10.28]], "Si": [[8.42, 0.37, 12.56], [12.17, 6.83, 5.72], [0.95, 10.04, 0.62], [6.88, 11.89, 8.59], [11.1, 7.68, 3.8], [13.36, 8.3, 7.27], [3.77, 12.58, 2.93], [4.83, 5.75, 9.94], [13.39, 4.87, 5.07], [6.73, 5.6, 8.51], [10.87, 13.72, 6.78], [11.44, 4.6, 13.05], [8.54, 6.55, 5.82], [2.52, 13.43, 1.06], [6.64, 10.6, 11.82], [10.08, 1.18, 0.24], [10.42, 13.04, 1.59]]}}, "density": {"method": "The volume that VASP's r²SCAN+rVV10 gave after the learned potential's quench.", "known_error": "It was about 4% under the measured density in 32 chalcogenide glasses and films.", "g_per_cm3": 4.31}, "thermal_conductivity": {"method": "Calculated by the harmonic theory of Allen and Feldman, in r²SCAN+rVV10 without spin, by our plane-wave PAW DFT code. That relaxed the cell's atoms again at its volume, to 0.003 eV/Å, and found its force constants by perturbation theory, at 300 eV and Γ. They were interpolated to 4×4×4 wavevectors, with the long-ranged forces of the Born charges. A mode's diffusivity sums its couplings to the others by the heat flux, and we gave that sum's delta function a Gaussian's standard deviation of 0.54 meV, which is four spacings of the lower half of the modes. The modes have Bose–Einstein statistics, and the structure is frozen at every temperature. Anharmonicity, the long free paths of sound waves, any electrons' heat and a film's interfaces are left out.", "known_error": "It usually reads low, and it failed its check on changes. For about 35 chalcogenide glasses and films at room temperature, it gave a median of about 0.75 of the measured value, and 0.6 to 1.15 for eight in ten. Most bulk selenides read about 0.7, as did Ge₂Sb₂Te₅, the best-measured film, while one laboratory's films and two Te-rich glasses mostly read high. It followed the changes among bulk Ge–Ga–Se glasses, but among like tellurides it did worse than assuming none. Other temperatures are unchecked, and many such glasses soften or crystallise below 600 K.", "at_300_k_w_per_m_k": 0.226, "along_x_y_and_z_at_300_k_w_per_m_k": [0.232, 0.222, 0.224], "by_temperature_w_per_m_k": {"100 K": 0.192, "150 K": 0.211, "200 K": 0.219, "250 K": 0.224, "300 K": 0.226, "400 K": 0.229, "500 K": 0.23, "600 K": 0.231}}, "dielectric_response": {"method": "Perturbation theory in r²SCAN+rVV10 by our DFT code, on one shifted k-point, with the ions' part from the harmonic modes at Γ. One soft mode can dominate that part in a cell.", "known_error": "These weren't checked against measurements, and defect levels in a quenched cell's gap can inflate them. In 99 chalcogenide cells the electronic constant was a median 6% above that of a method in VASP, and the static one 9%. In this cell, the program warned that the k-points may be too few for this response.", "electronic_dielectric_constant": 10.5, "static_dielectric_constant": 18.9, "mean_born_charges_e": {"Ge": 0.93, "Se": -1.73, "Si": 1.26}}, "run_times": ["r²SCAN+rVV10 relaxation, perturbation theory with a field and Allen–Feldman sums in our DFT code (100 atoms): 863 s on 16 vCPUs (AMD EPYC)."]}